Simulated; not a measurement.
{"formula": "Y5CoTe2", "space_group": "Pnma", "property": "magnetic ground state among collinear orders", "method": {"name": "r²SCAN+rVV10", "program": "dft", "known_error": "On metals of V to Ni other than oxides and halides in our tests, it told rightly whether a magnet has a net moment or is an antiferromagnet in 82 of 96, made strong magnets' net moments 14% too large on average, and gave moments to 13 of 22 that have no magnetic order. Its competing phases and elements may have used any of our builds. Put on one zero, their energies agreed within 0.13 meV per atom in nine of ten, but about one magnetic run in fifty ended in another state."}, "notes": ["The moments are spins alone, and a site's is that within a sphere whose radius is about 0.4 of its atom's shortest bond.", "A label such as Y1 counts that element's sites, in the structure's order.", "The values with spin–orbit coupling rest on a further run, with no atom moved and the spins started along c. All the others leave it out.", "Plain r²SCAN's moments in the antiferromagnetic metals that we tested were about right where the measured ones are large, but 1 to 2 μB too high where those are about 2 μB or less. Plain r²SCAN also gives moments, small or large, to many metals that have no magnetic order."], "caution": "Some of these results are doubtful; see the notes after them.", "structure": {"cell": {"a": 12.338, "b": 8.604, "c": 7.949}, "sites": [["Y", "4c", 0.0011, 0.25, 0.0497], ["Y", "4c", 0.1868, 0.25, 0.6307], ["Y", "4c", 0.2975, 0.25, 0.1622], ["Y", "8d", 0.07, 0.5456, 0.3274], ["Co", "4c", 0.0122, 0.25, 0.4167], ["Te", "8d", 0.1754, 0.008, 0.9418]], "relaxed_in": "r²SCAN+rVV10", "starting_structure": "a calculated one from the Alexandria database"}, "values": {"magnetic_order": "antiferromagnetic", "kind_of_order_is_decided_in_this_method": true, "net_moment_μB_per_formula_unit": 0.0, "site_moments_μB": {"Y1": [0.14, -0.14], "Y2": [0.05, -0.05], "Y3": [0.14, -0.14], "Co": [1.15, -1.15]}, "with_spin_orbit": {"sizes_of_spin_moments_μB": {"Co": 1.13}}, "without_it_on_the_same_k_points": {"sizes_of_spin_moments_μB": {"Co": 1.14}}, "list_of_orders": [{"order": "the ground state's order (spins opposed in all of the Co–Co pairs at 4.49 Å and all at 6.74 Å)", "energy_meV_per_magnetic_atom": -13.3}, {"order": "parallel spins", "energy_meV_per_magnetic_atom": 0}, {"order": "spins opposed in all of the Co–Co pairs at 4.49 Å and half at 6.74 Å", "energy_meV_per_magnetic_atom": 3.5}, {"order": "spins opposed in all of the Co–Co pairs at 4.49 Å and none at 6.74 Å", "energy_meV_per_magnetic_atom": 3.5}]}, "ground_state": {"method": "r²SCAN+rVV10", "program": "dft", "energy_above_hull_meV_per_atom": 23}, "notes_on_the_results": {"notes": ["By their coarse meshes of k-points, the list's energies can be several meV off.", "Spins are opposed in all of the Co–Co pairs at 4.51 Å. The spins form alternating (110) layers, 3.5 Å apart.", "This is the lowest state found from ten collinear starts. The list's distances and energies, per Co, are from rougher runs with fewer k-points, on the structure relaxed from parallel spins. With the two compared states relaxed and with the full k-points, this state lies 24 meV per Co below parallel spins. The list leaves out further states, from +12.6 up."]}}